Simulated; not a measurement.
{"material": "amorphous SiO₂/largely crystalline HfO₂ with an oxide layer of 50% Mg and 50% W", "family": "dipole layers between amorphous silica and largely crystalline hafnia", "design": {"dopant": "Mg", "codopant": "W", "share": 50}, "added_cations_1e14_per_cm2": {"Mg": 3.63, "W": 3.63}, "method": "Learned potentials made this structure. NEP89 quenched the two films, and PET-MAD relaxed them, and then, with every mass set to 25 u, melted the middle of the stack at 5000 K, held it at 3200 K for 4.5 ps, cooled it to 1400 K in 9 ps and then to 100 K, and relaxed it. r²SCAN at 500 eV (PAW, Γ point, dipole correction) then relaxed it for up to 12 steps, towards 0.12 eV/Å. Atoms tagged 0 stayed where the potentials put them, and those tagged 2 moved as one body. The undoped stacks' and crystalline oxides' values were calculated beforehand in the DFT code, with the same PAW files. A threshold shift is the vacuum step of a blank, which is the same stack with a layer of HfO₂, less this stack's.", "check_against_measurements": "This method missed its check: for six elements, differences between mean shifts were 0.32 V off, where 0.25 was allowed and predicting no change gives 0.44. That supports a large change's direction, and not its size. The other quantities are unchecked. No measured shift was compared for W.", "limits": "There is no silicon channel, gate metal or fixed charge, and the layer was put at the interface by hand. The potentials have no explicit long-range electrostatics. PET-MAD's energies favour large dipoles more than r²SCAN's do, so it probably exaggerates differences between layers. The slab's free faces can set its gap. The melt's height is fixed by an assumed volume for each oxide, which the added thickness mostly repeats.", "note": "This is one small glass. Its step scatters from glass to glass by 0.6 to 1.2 V, depending on the layer, so only the mean of many is a prediction. A state's shares are as the DFT code divides it among the atoms, and another division would give other shares.", "zero_of_the_shifts": "The blank only adds HfO₂ to HfO₂, which should shift nothing, yet its vacuum step lies 0.26 ± 0.05 V from that of the stack with no layer, for an unknown cause. So the zero of these shifts is unsure by about that much, and those from the blank were mostly more negative than the measured ones. This layer's mean shift is negative from the blank and positive from the stack with no layer, so the calculation doesn't show which way it moves a threshold.", "threshold_shift_of_all_cells_V": {"mean": -0.218, "standard_error": 0.084, "cells": 128, "mean_from_the_stack_with_no_layer": 0.047}, "r2SCAN": {"vacuum_step_hafnia_less_silica_eV": -1.515, "slab_gap_eV": 3.078, "highest_filled_state_shares": {"Si": 0.04, "O": 0.94, "Hf": 0.0, "W": 0.0, "Mg": 0.01}, "lowest_empty_state_shares": {"Si": 0.01, "O": 0.38, "Hf": 0.09, "W": 0.52, "Mg": 0.0}, "threshold_shift_V": 0.111, "largest_force_left_eV_per_angstrom": 0.106, "dopants": {"Mg": {"effective_coordination_number": 4.54, "oxygen_bond_angstrom": 2.049, "share_of_its_oxygens_on_Si": 0.32, "share_of_its_oxygens_on_Hf": 0.47}, "W": {"effective_coordination_number": 4.6, "oxygen_bond_angstrom": 1.842, "share_of_its_oxygens_on_Si": 0.1, "share_of_its_oxygens_on_Hf": 0.62}}, "Si_O_Si_bridges": 45, "oxygens_on_one_Si": 6, "O_O_bonds": 0}, "structure_from_the_learned_potentials": {"cell_angstrom": [10.5, 10.5, 29.0], "elements": "Si O Si O O Si Si O Si O O O O Si O Si O O O O Si O Si O O Si Si Si O O O O Si O O Si O O O Si O O O Si O Si O O O O O O O Si Si O O O O O O O Si Si Si O Si O O Si O O O Hf O O O Hf Hf O Hf O O O O O O O O O O Hf O O O Hf O O O Hf O O O O O Hf O O O Hf O Hf O Hf Hf O Hf O O O O O Hf Hf O Hf Hf O O O Hf O Hf Hf O O Hf O O O Hf O Hf Hf O O O O O O O O W W O O Mg W O W O Mg O O Mg O Mg O", "tags": "000011000110111111111010000111101010110101001101010011001110000000001100122111212212122122211111112122112221221221221211122211112212211221222111111111111111111111111111", "positions_angstrom": [[4.75, 7.036, 8.501], [2.42, 5.132, 5.755], [0.911, 1.338, 6.02], [9.968, 1.146, 5.251], [5.709, 0.873, 11.652], [7.196, 5.58, 9.228], [4.015, 5.354, 6.132], [6.361, 6.863, 8.711], [9.177, 10.267, 5.684], [10.076, 7.491, 9.445], [7.674, 2.515, 11.618], [8.077, 5.046, 7.853], [2.003, 3.263, 12.918], [4.295, 0.652, 10.854], [6.043, 4.941, 10.272], [0.573, 7.959, 12.413], [2.573, 4.238, 10.401], [10.297, 6.624, 11.884], [4.529, 0.839, 9.272], [1.912, 8.846, 9.492], [1.614, 4.805, 9.207], [4.184, 5.686, 7.741], [2.98, 8.383, 10.652], [8.884, 2.545, 7.965], [4.571, 6.675, 5.344], [6.017, 2.934, 6.107], [1.333, 4.062, 6.348], [7.282, 1.114, 11.074], [2.131, 7.754, 11.903], [9.216, 9.854, 18.598], [3.706, 9.712, 11.21], [9.097, 10.41, 7.324], [1.108, 1.898, 13.42], [2.568, 8.235, 5.363], [3.23, 1.779, 11.302], [8.727, 3.839, 6.992], [0.123, 9.347, 11.71], [7.137, 1.026, 9.464], [7.56, 3.459, 5.903], [9.837, 6.187, 10.399], [10.188, 4.301, 6.355], [8.322, 10.47, 11.568], [1.618, 2.688, 5.514], [0.97, 7.788, 8.716], [1.815, 6.367, 8.795], [9.904, 0.238, 11.318], [4.386, 8.223, 7.44], [2.057, 0.713, 13.959], [6.209, 0.022, 7.359], [9.988, 0.721, 9.758], [0.701, 8.116, 7.181], [10.209, 9.089, 5.163], [0.112, 4.852, 9.857], [3.085, 3.351, 11.645], [6.171, 10.5, 5.729], [0.667, 1.459, 7.619], [8.276, 5.928, 10.362], [4.56, 3.873, 12.122], [4.07, 7.405, 9.936], [5.818, 1.536, 5.268], [7.659, 10.104, 5.153], [1.819, 3.884, 7.87], [4.148, 8.184, 5.818], [5.887, 1.155, 8.469], [1.2, 8.951, 5.877], [4.926, 4.071, 5.715], [9.696, 1.158, 8.209], [5.078, 9.391, 5.228], [1.429, 7.833, 16.286], [5.704, 5.168, 11.887], [1.77, 10.483, 5.889], [5.759, 2.565, 7.678], [10.097, 6.595, 17.676], [4.326, 2.501, 23.422], [0.325, 9.505, 21.834], [9.607, 4.473, 19.579], [4.237, 4.382, 19.996], [5.471, 9.421, 19.766], [6.992, 7.751, 22.319], [6.786, 9.233, 18.251], [4.328, 6.0, 23.421], [3.182, 0.752, 23.844], [6.72, 7.692, 20.248], [5.624, 7.75, 23.792], [5.986, 6.014, 15.024], [0.328, 6.003, 21.834], [5.576, 9.504, 21.836], [3.131, 5.688, 14.288], [0.373, 4.251, 23.789], [8.102, 2.501, 22.031], [8.104, 6.002, 22.029], [0.423, 6.127, 19.57], [1.495, 7.757, 20.277], [8.762, 7.956, 16.162], [4.087, 7.396, 16.15], [7.928, 4.103, 18.522], [1.596, 4.205, 19.862], [4.251, 0.523, 19.542], [8.432, 4.252, 23.842], [5.573, 6.005, 19.649], [5.573, 2.503, 21.835], [3.184, 7.752, 23.843], [9.515, 7.645, 19.878], [3.404, 10.045, 16.657], [0.322, 2.5, 21.831], [9.577, 2.5, 23.418], [3.181, 4.252, 23.847], [3.467, 2.635, 18.426], [5.623, 4.25, 23.791], [9.58, 9.501, 23.422], [6.777, 0.698, 20.143], [9.577, 6.0, 23.419], [0.376, 0.753, 23.791], [7.629, 0.66, 18.237], [1.74, 4.252, 22.318], [2.854, 9.502, 22.032], [2.972, 8.128, 17.639], [5.576, 6.001, 21.834], [4.353, 7.825, 19.149], [1.706, 9.511, 18.378], [4.634, 5.294, 17.785], [8.434, 0.754, 23.846], [4.328, 9.502, 23.421], [6.99, 0.752, 22.32], [6.761, 4.32, 20.21], [0.32, 9.397, 19.754], [9.873, 2.462, 16.458], [5.04, 1.145, 14.416], [2.851, 2.502, 22.033], [2.855, 6.001, 22.032], [5.106, 2.441, 19.73], [5.624, 0.753, 23.793], [1.74, 0.751, 22.317], [3.624, 10.293, 14.75], [9.011, 2.214, 18.655], [8.102, 9.502, 22.038], [1.742, 7.752, 22.318], [1.164, 0.832, 20.168], [8.433, 7.749, 23.845], [0.375, 7.753, 23.79], [6.99, 4.252, 22.318], [6.101, 0.546, 16.797], [8.289, 7.814, 18.313], [0.271, 2.624, 19.642], [6.827, 4.685, 12.912], [7.195, 2.637, 14.584], [4.224, 8.614, 13.927], [6.501, 2.601, 18.305], [5.016, 6.496, 12.497], [8.6, 4.003, 16.551], [10.483, 5.532, 15.119], [8.54, 1.034, 16.29], [6.783, 0.941, 15.185], [4.504, 6.803, 14.436], [2.36, 4.185, 16.632], [0.4, 2.643, 14.707], [6.236, 2.782, 12.843], [10.366, 7.193, 15.755], [7.315, 10.092, 14.286], [3.102, 4.499, 18.231], [0.869, 2.118, 17.754], [7.379, 4.612, 14.823], [2.195, 6.195, 18.402], [7.213, 6.04, 18.285], [2.616, 0.791, 18.26], [0.101, 1.387, 12.269], [1.674, 4.452, 14.77], [0.239, 7.987, 14.006]]}, "structure_after_r2SCAN": {"cell_angstrom": [10.5, 10.5, 29.0], "elements": "Si O Si O O Si Si O Si O O O O Si O Si O O O O Si O Si O O Si Si Si O O O O Si O O Si O O O Si O O O Si O Si O O O O O O O Si Si O O O O O O O Si Si Si O Si O O Si O O O Hf O O O Hf Hf O Hf O O O O O O O O O O Hf O O O Hf O O O Hf O O O O O Hf O O O Hf O Hf O Hf Hf O Hf O O O O O Hf Hf O Hf Hf O O O Hf O Hf Hf O O Hf O O O Hf O Hf Hf O O O O O O O O W W O O Mg W O W O Mg O O Mg O Mg O", "tags": "000011000110111111111010000111101010110101001101010011001110000000001100122111212212122122211111112122112221221221221211122211112212211221222111111111111111111111111111", "positions_angstrom": [[4.75, 7.036, 8.501], [2.42, 5.132, 5.755], [0.911, 1.338, 6.02], [9.968, 1.146, 5.251], [5.704, 0.812, 11.59], [7.206, 5.576, 9.2], [4.015, 5.354, 6.132], [6.361, 6.863, 8.711], [9.177, 10.267, 5.684], [10.075, 7.477, 9.432], [7.696, 2.429, 11.646], [8.077, 5.046, 7.853], [2.035, 3.286, 12.811], [4.288, 0.635, 10.801], [6.064, 4.87, 10.186], [0.584, 7.961, 12.362], [2.623, 4.289, 10.353], [10.293, 6.62, 11.872], [4.517, 0.787, 9.219], [1.912, 8.854, 9.47], [1.616, 4.819, 9.19], [4.184, 5.686, 7.741], [2.974, 8.387, 10.63], [8.884, 2.545, 7.965], [4.571, 6.675, 5.344], [6.017, 2.934, 6.107], [1.333, 4.062, 6.348], [7.284, 1.054, 11.061], [2.14, 7.721, 11.867], [9.332, 9.922, 18.448], [3.652, 9.731, 11.207], [9.097, 10.41, 7.324], [1.177, 1.9, 13.317], [2.568, 8.235, 5.363], [3.256, 1.804, 11.209], [8.727, 3.839, 6.992], [0.158, 9.335, 11.634], [7.141, 1.037, 9.449], [7.56, 3.459, 5.903], [9.833, 6.18, 10.389], [10.188, 4.301, 6.355], [8.336, 10.403, 11.509], [1.618, 2.688, 5.514], [0.97, 7.788, 8.716], [1.818, 6.375, 8.782], [9.91, 0.218, 11.285], [4.386, 8.223, 7.44], [2.182, 0.748, 13.815], [6.209, 0.022, 7.359], [9.998, 0.73, 9.744], [0.701, 8.116, 7.181], [10.209, 9.089, 5.163], [0.119, 4.848, 9.851], [3.134, 3.369, 11.564], [6.171, 10.5, 5.729], [0.667, 1.459, 7.619], [8.27, 5.927, 10.35], [4.602, 3.867, 12.063], [4.073, 7.42, 9.926], [5.818, 1.536, 5.268], [7.659, 10.104, 5.153], [1.819, 3.884, 7.87], [4.148, 8.184, 5.818], [5.887, 1.155, 8.469], [1.2, 8.951, 5.877], [4.926, 4.071, 5.715], [9.696, 1.158, 8.209], [5.078, 9.391, 5.228], [1.515, 7.81, 16.17], [5.756, 5.142, 11.797], [1.77, 10.483, 5.889], [5.759, 2.565, 7.678], [10.183, 6.54, 17.521], [4.456, 2.567, 23.221], [0.456, 9.571, 21.633], [9.752, 4.512, 19.437], [4.368, 4.446, 19.797], [5.582, 9.484, 19.574], [7.122, 7.817, 22.118], [6.904, 9.297, 18.075], [4.459, 6.066, 23.22], [3.313, 0.818, 23.643], [6.871, 7.751, 20.042], [5.755, 7.816, 23.59], [6.073, 6.022, 14.878], [0.458, 6.069, 21.632], [5.706, 9.57, 21.634], [3.218, 5.732, 14.145], [0.503, 4.317, 23.587], [8.232, 2.567, 21.829], [8.234, 6.067, 21.827], [0.557, 6.178, 19.393], [1.644, 7.829, 20.068], [8.847, 8.002, 16.066], [4.183, 7.463, 15.984], [8.081, 4.176, 18.362], [1.748, 4.245, 19.672], [4.39, 0.584, 19.324], [8.562, 4.317, 23.64], [5.687, 6.067, 19.442], [5.704, 2.568, 21.634], [3.314, 7.818, 23.642], [9.671, 7.709, 19.686], [3.538, 10.088, 16.448], [0.453, 2.566, 21.63], [9.708, 2.566, 23.217], [3.312, 4.318, 23.645], [3.64, 2.697, 18.198], [5.754, 4.316, 23.59], [9.711, 9.566, 23.221], [6.9, 0.769, 19.958], [9.707, 6.066, 23.218], [0.506, 0.818, 23.59], [7.757, 0.712, 18.067], [1.871, 4.317, 22.117], [2.984, 9.568, 21.83], [3.07, 8.172, 17.463], [5.707, 6.067, 21.633], [4.485, 7.88, 18.967], [1.828, 9.598, 18.163], [4.746, 5.362, 17.582], [8.565, 0.819, 23.645], [4.458, 9.568, 23.219], [7.121, 0.817, 22.119], [6.883, 4.372, 20.021], [0.464, 9.469, 19.554], [9.975, 2.5, 16.334], [5.172, 1.23, 14.267], [2.982, 2.568, 21.832], [2.985, 6.066, 21.83], [5.254, 2.517, 19.526], [5.754, 0.819, 23.592], [1.871, 0.817, 22.115], [3.779, 10.336, 14.556], [9.152, 2.271, 18.478], [8.233, 9.568, 21.837], [1.873, 7.817, 22.116], [1.311, 0.888, 19.988], [8.564, 7.814, 23.644], [0.505, 7.819, 23.589], [7.12, 4.317, 22.116], [6.204, 0.601, 16.652], [8.377, 7.87, 18.175], [0.417, 2.679, 19.458], [6.891, 4.657, 12.797], [7.34, 2.684, 14.495], [4.393, 8.649, 13.762], [6.652, 2.678, 18.114], [5.1, 6.498, 12.361], [8.726, 4.052, 16.394], [10.534, 5.56, 14.94], [8.669, 1.052, 16.141], [6.919, 0.985, 15.056], [4.606, 6.829, 14.286], [2.457, 4.26, 16.445], [0.486, 2.646, 14.6], [6.242, 2.77, 12.82], [10.433, 7.194, 15.656], [7.417, 10.119, 14.155], [3.223, 4.549, 18.032], [1.017, 2.179, 17.581], [7.528, 4.662, 14.673], [2.322, 6.244, 18.241], [7.318, 6.087, 18.105], [2.773, 0.86, 18.02], [0.121, 1.362, 12.23], [1.742, 4.51, 14.596], [0.273, 8.055, 13.945]]}, "run_times": ["melt and quench of 2 cells with the learned potential PET-MAD, 64 runs (168 atoms): 2,163 to 6,279 s each on 4 vCPUs (AMD EPYC, Intel Xeon).", "r²SCAN relaxation, 128 runs (168 atoms): 108 to 1,215 s each on 16 vCPUs (AMD EPYC, Intel Xeon).", "HSE06 single point, 4 runs (168 atoms): 489 to 774 s each on 16 vCPUs (AMD EPYC)."]}